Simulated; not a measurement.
{"formula": "FeGaAl", "space_group": "Pmmm", "property": "relaxed structure and formation energy", "method": {"name": "r²SCAN", "program": "dft", "known_error": "On magnetic metals in our tests, it missed measured formation enthalpies by 0.08 eV per atom and volumes by 2% on average."}, "notes": ["A learned potential took the relaxation's first steps, and DFT finished it. No distortion of lower symmetry was looked for, except any that an order of spins or orbitals brings, so the crystal may be unstable against one.", "The hull is built from a list of measured and predicted phases of these elements, in the same method. Most of those were relaxed by a learned potential and then loosely by DFT, which in a few left the potential's cell as it was.", "In our tests the cohesive energies of 22 transition metals missed by 0.4 eV per atom on average, and a compound carries its elements' errors in proportion.", "The states at the Fermi level are averaged over about 0.1 eV.", "The formation energy is relative to ferromagnetic bcc Fe, α-Ga and fcc Al.", "Our list of phases has no other structure of this formula, so none was compared.", "r²SCAN puts the magnetic metals Cr, Fe and Co too low in energy beside many of their compounds, so one that has been made can seem unstable, most of all where that element is among its competing phases. In our tests, the formation energies of CoSb, Co₂P, Zr₂Co, HfCo₂, FeGe, FeSi and Cr₃Si lay about 0.1 to 0.2 eV per atom above measured ones, but those of Pt's alloys with Cr or Fe (CrPt₃, FePt, FePt₃ and Fe₃Pt) lay about as far below.", "r²SCAN can give a metal moments that are too large, or that the real one lacks, and can choose the wrong order."], "values": {"formation_energy_eV_per_atom": -0.173, "energy_above_hull_meV_per_atom": 12, "cohesive_energy_eV_per_atom": 3.87, "band_gap_eV": 0.0, "states_at_fermi_level_per_eV_per_atom": 0.09, "unenhanced_sommerfeld_coefficient_mJ_per_K2_per_mol_of_atoms": 0.2, "density_g_per_cm3": 5.46, "volume_Å3_per_atom": 15.45, "magnetic_order": "antiferromagnetic", "kind_of_order_is_decided_in_this_method": true, "net_moment_μB_per_formula_unit": 0.0, "dimensions_of_bonding": 3, "is_polar": false, "nearest_neighbours_Å": {"Fe–Ga": 2.47, "Fe–Al": 2.49}, "neighbours": {"Fe": "4 Ga at 2.47 Å, 4 Al at 2.49 Å and 2 Fe at 2.60 Å", "Ga": "4 Fe at 2.47 Å, 2 Ga at 2.60 Å and 4 Al at 2.99 Å", "Al": "4 Fe at 2.49 Å, 2 Al at 2.60 Å and 4 Ga at 2.99 Å"}, "lowest_mixture_of_other_formulas": [{"formula": "FeGa3", "space_group": "P4_2/mnm", "share_of_atoms": 0.444, "formation_energy_eV_per_atom": -0.103, "structure_is_from": "the Materials Project"}, {"formula": "Fe3Al4", "space_group": "C2/m", "share_of_atoms": 0.389, "formation_energy_eV_per_atom": -0.251, "structure_is_by_analogy": true}, {"formula": "FeAl2", "space_group": "I4/mmm", "share_of_atoms": 0.167, "formation_energy_eV_per_atom": -0.251, "structure_is_by_analogy": true}], "energy_above_that_mixture_meV_per_atom": 12}, "structure": {"cell": {"a": 2.6, "b": 4.205, "c": 4.24}, "sites": [["Fe", "1a", 0, 0, 0], ["Ga", "1f", 0.5, 0.5, 0], ["Al", "1d", 0.5, 0, 0.5]], "relaxed_in": "r²SCAN", "before_relaxation": {"source": "a calculated one from the Alexandria database", "space_group": "Pmmm", "cell": {"a": 2.637, "b": 4.163, "c": 4.186}, "sites": [["Fe", "1a", 0, 0, 0], ["Ga", "1f", 0.5, 0.5, 0], ["Al", "1d", 0.5, 0, 0.5]]}}, "notes_on_the_results": {"notes": ["It has no gap, as the valence and conduction bands overlap, by at least 0.28 eV."]}, "run_times": {"relaxation_and_ground_state": ["The learned potential PET-OMat, first guess at the structure, which DFT may not use (3 atoms): 9 s on 4 vCPUs (AMD EPYC).", "r²SCAN single point, 23 runs: from 5 s (3 atoms, 924 k-points, light settings) to 41 s (6 atoms, 490 k-points, spin-polarised, light settings) on 4 vCPUs (Intel Xeon), summing to 5.9 min.", "r²SCAN single point, 3 runs (12 atoms, spin-polarised, light settings): from 6 s (245 k-points) to 6 s (240 k-points) on 16 vCPUs (Intel Xeon), summing to 18 s.", "r²SCAN relaxation (3 atoms, 840 k-points, spin-polarised, 5 steps): 48 s on 4 vCPUs (Intel Xeon).", "r²SCAN relaxation, 4 runs (spin-polarised): from 27 s (3 atoms, 4,356 k-points, 4 steps) to 51 s (12 atoms, 200 k-points, 5 steps) on 16 vCPUs (Intel Xeon), summing to 2.5 min.", "r²SCAN single point with band energies, 2 runs (6 atoms, 400 k-points, spin-polarised): 10 s (bands at 218 k-points) and 42 s (bands at 1,210 k-points) on 16 vCPUs (Intel Xeon).", "r²SCAN single point with band energies, 2 runs (6 atoms, 400 k-points, spin-polarised): 34 s (bands at 39 k-points) and 99 s (bands at 30 k-points) on 4 vCPUs (Intel Xeon).", "Together these used 94 vCPU-minutes."]}}